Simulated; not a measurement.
{"property": "core-level binding energies and their shifts (XPS)", "surface": "amorphous Al₂O₃ with 7.2 F per nm²", "species": "TaCl5 (tantalum pentachloride), adsorbed whole. Its Ta is bonded to 1 O of the surface; 2 of its Cl are each bonded to 1 Al of the surface. Within the slab 2 Al–O and 1 Al–F bonds opened and 1 Al–F bond formed.", "structure_from": "r²SCAN+rVV10 in our DFT code relaxed it, after a search with a learned potential. It's the lowest structure found in which the adsorbate stays whole, and its reactions, which may lead lower, weren't searched for. In that functional it lies at -1.49 eV from the clean slab and the free adsorbate.", "series": ["Core levels after adsorption of compounds of Ta on amorphous Al₂O₃ with 7.2 F per nm², changing the ligands", "Core levels after adsorption of the compounds MCl5 on amorphous Al₂O₃ with 7.2 F per nm², changing the central atom M"], "slab": "The slab was cut from a glass that the learned potential PET-MAD-S 1.6 quenched from the melt, and that r²SCAN+rVV10 relaxed to zero stress. Its lower part is held, and carries three split water molecules. That potential placed the water, and annealed the slab, and r²SCAN+rVV10 then chose among several forms. The top's F atoms took the places of the hydroxyls from four split water molecules. Here its cell has 36 Al, 53 O, 8 F, 6 H, Ta and 5 Cl in all, on 1.11 nm², which makes 0.90 of the added species per nm². This is one patch of 1.1 nm² of one glass, whose sites differ from each other and from other patches'. The clean face is metastable, as a rearranged form of a slab of 103 atoms lies about 1.2 eV lower in r²SCAN+rVV10.", "definition": "A binding energy is the energy that takes one electron out of that atom's core shell, with the other electrons relaxed and the nuclei held, as in the main line of an X-ray photoelectron spectrum (XPS). It counts from the clean face's vacuum level, with the substrate's own lines held where they are on the clean face, as spectra are aligned in practice. A measured spectrum counts from the sample's Fermi level, and so lies several eV lower, so it's the distances between the lines here, the substrate's included, that compare with one. A shift is this line less the other, so that a positive one is a higher binding energy. Its initial-state part is the change in the depth of the shell's Kohn–Sham level without a hole, and its final-state part is the rest, which is negative where the hole is better screened. Satellites, multiplets and vibrations are left out.", "method": "Plane-wave PAW DFT in VASP 6.6.1, in r²SCAN, HSE06 and PBEsol, all on that one structure, with a cutoff of 450 eV, real-space projectors, Gaussian smearing of 0.05 eV, the Γ point, and the Coulomb kernel cut off across the vacuum. The PAW files are Al_GW, O, F, H, Ta_pv and Cl_GW. Each energy is the difference of two self-consistent total energies, with and without the hole (ΔSCF). The hole is spherical and has no spin, and the rest of the core is frozen. The runs have no spin. The electron leaves the slab. Our own classical correction turns the thin slab, with a hole in every cell, into a thick solid with one hole. It treats the hole as a charge in a layered dielectric (after Komsa and Pasquarello, Phys. Rev. Lett. 110, 095505, 2013), whose permittivity is the slab's own answer to a field in r²SCAN. With a hole the bands' fillings are held, with few or no empty bands, so VASP's warnings of too few bands and of their order are expected. The energy is minimised until a step gains under 3 meV, or for at most 16 steps (twice, if those still gain over 30), in PBEsol from the ground state's orbitals, and then in each other functional from the last one's. That aims at the state which grows out of the ground state, though where the hole pulls an empty level down, electrons can drift into it. Charges are Bader's, from critic2, and count the hole's own. They're only a rough guide to a shift, since a hole makes its atom's basin swell, and the border between two atoms of one element moves easily. So a species' gain of Bader electrons overstates what the hole draws from the slab, most of all where its atom is bonded to the surface. A bond here is a distance within about 0.4 Å of the sum of two covalent radii.", "scale": "The calculation gives only differences, so each functional is made to match one measured line of each element, which no shift depends on: Ta 4f7/2 at 21.6 eV from the Fermi level in tantalum (as given by the X-Ray Data Booklet), with HSE06 made to match r²SCAN on TaCl5 gas instead; Cl 2p3/2 at 207.39 eV in HCl gas (as given by Beach, 1985); Al 2p3/2 at 72.7 eV from the Fermi level in aluminium (as given by Preobrajenski et al., 2021), with HSE06 made to match r²SCAN on AlCl3 gas instead; O 1s at 539.9 eV in H2O gas (as given by Ozaki et al., 2016); F 1s at 694.31 eV in HF gas (as given by Beach, 1985). ", "known_errors": "Our lab check was on OH, water and small molecules on oxides, half of them on TiO₂. r²SCAN missed 14 measured shifts between two lines of one element in one sample by 0.30 eV on average, or 11% of their mean size (HSE06 by 0.31 eV and PBEsol by 0.29 eV), and by 1.1 at most, and had the right sign in 14 of the 14 of 0.2 eV or more. It missed 4 distances between lines of unlike elements by 0.34 eV on average, or 0.16% (HSE06 by 0.26 eV and PBEsol by 0.53 eV), and by 0.5 at most. That met our own marks. It had no case like this one, with such a species on this sort of substrate, so these values' errors may be larger. A transition metal's own line in a compound is less sure: r²SCAN missed 6 measured shifts of Ti, Cr, Fe and Co between gases by 0.45 eV on average, or 18% (HSE06 by 0.30 eV). The scale of Ta and Al is set in a metallic crystal, and carries over to other materials less well. On such scales r²SCAN's binding energies of gases were off from measurements by -0.1 to +0.1 eV for Sn, -1.2 to -0.3 eV for Ti, -1.1 to -0.3 eV for Cr, +0.3 to +0.4 eV for Fe and +0.2 to +0.9 eV for Co (at most 0.3%), and no other element was tested. A distance between such a line and another element's has that error too, and shifts between like compounds should be surer. On the molecules by which we chose the PAW files, r²SCAN's shifts differed on average from those of all-electron PySCF, whose whole core relaxes, by 0.19 eV for Ta (6%; 3 molecules; 0.07 eV in the final-state part alone), 0.09 eV for Cl (3%; 7 molecules; 0.03 eV in the final-state part alone), 0.15 eV for Al (6%; 6 molecules; 0.09 eV in the final-state part alone), 0.03 eV for O (2%; 8 molecules; 0.05 eV in the final-state part alone) and 0.03 eV for F (3%; 8 molecules; 0.01 eV in the final-state part alone). In tests on a few insulators and semiconductors, a line moved by 0.03 eV on average and 0.16 at most with the holes twice as far apart, at the same coverage (21 holes, in PBEsol); by 0.03 eV on average and 0.10 at most with a thicker slab (9 holes, in PBEsol); by 0.01 eV on average and 0.08 at most with a finer k-mesh (15 holes, in PBEsol); by 0.03 eV on average and 0.13 at most with a cutoff of 600 eV and exact projectors (9 holes, in r²SCAN). Between our thin slabs of one compound, the distance of the substrate's own lines from each other varies by up to about 0.4 eV (0.7 in SrTiO₃). No shift of a surface species from a free molecule was checked against measurements, and such a one also has the error of the face's vacuum level. The lines are for this coverage, and include the field of the species in the other cells. In three PBEsol tests outside metals, a quarter of the coverage moved a line by 0.14 to 0.37 eV, or 14 to 27% of the species' change to the vacuum level. A line also depends on its structure: bonds 0.02 Å shorter moved one molecule's Hf 4f by 0.22 eV.", "not_calculated": "The lines of 1 further sort of atom in or beside the species.", "substrate": {"about": "Its own lines are of a hole on one atom near the clean slab's middle, which is only 5 Å under its outermost atoms, moved by their initial-state shifts to the mean of that element's atoms there.", "binding_energy_eV": {"Al 2p3/2": {"r²SCAN": 81.18, "HSE06": 81.2, "PBEsol": 80.92}, "O 1s": {"r²SCAN": 537.72, "HSE06": 537.72, "PBEsol": 537.74}}, "standard_deviation_of_those_atoms'_levels_in_r²SCAN_eV": {"Al": 0.41, "O": 0.36}, "electronic_permittivity_in_the_slab's_middle_in_r²SCAN": 2.7, "change_of_the_vacuum_level_from_the_clean_face's_in_r²SCAN_eV": -0.12}, "lines": [{"line": "Ta 4f7/2", "atom": "Ta1", "which_is": "Ta in TaCl5, bonded to 5 Cl, and to O of the surface", "atoms_like_it_with_itself": 1, "bond_lengths_ang": {"Cl": [2.25, 2.26, 2.33, 2.62, 2.72], "surface O": [1.86]}, "height_over_the_clean_face's_outermost_heavy_atom_ang": 1.2, "binding_energy_eV": {"r²SCAN": 33.31, "HSE06": 33.34, "PBEsol": 32.65}, "shifts": [{"from": "free TaCl5's Ta bonded to 5 Cl", "eV": {"r²SCAN": -0.54, "HSE06": -0.51, "PBEsol": -0.6}, "initial-state_part_in_r²SCAN_eV": 0.18, "final-state_part_in_r²SCAN_eV": -0.72}], "in_r²SCAN": {"bader_charge_without_and_with_the_hole_e": [2.59, 2.35], "species'_gain_of_bader_electrons_with_the_hole": 0.31, "correction_for_the_hole's_images_already_included_eV": 3.15}}, {"line": "Cl 2p3/2", "atom": "Cl2", "which_is": "Cl in TaCl5, bonded to Ta, and to Al of the surface", "atoms_like_it_with_itself": 1, "bond_lengths_ang": {"Ta": [2.72], "surface Al": [2.31]}, "height_over_the_clean_face's_outermost_heavy_atom_ang": -1.2, "binding_energy_eV": {"r²SCAN": 205.34, "HSE06": 205.35, "PBEsol": 205.28}, "shifts": [{"from": "free TaCl5's Cl bonded to Ta (the mean of 5 such atoms, at 205.97 eV in r²SCAN, which lie from 205.54 to 206.26)", "eV": {"r²SCAN": -0.62, "HSE06": -0.65, "PBEsol": -0.69}, "initial-state_part_in_r²SCAN_eV": 0.08, "final-state_part_in_r²SCAN_eV": -0.7}], "in_r²SCAN": {"bader_charge_without_and_with_the_hole_e": [-0.76, -0.02], "species'_gain_of_bader_electrons_with_the_hole": 0.13, "correction_for_the_hole's_images_already_included_eV": 2.93}}, {"line": "Cl 2p3/2", "atom": "Cl3", "which_is": "Cl in TaCl5, bonded to Ta, and to Al of the surface", "atoms_like_it_with_itself": 1, "bond_lengths_ang": {"Ta": [2.62], "surface Al": [2.19]}, "height_over_the_clean_face's_outermost_heavy_atom_ang": -0.5, "binding_energy_eV": {"r²SCAN": 206.06, "HSE06": 206.1, "PBEsol": 205.97}, "shifts": [{"from": "free TaCl5's Cl bonded to Ta (the mean of 5 such atoms, at 205.97 eV in r²SCAN, which lie from 205.54 to 206.26)", "eV": {"r²SCAN": 0.09, "HSE06": 0.1, "PBEsol": 0.01}, "initial-state_part_in_r²SCAN_eV": 0.62, "final-state_part_in_r²SCAN_eV": -0.53}], "in_r²SCAN": {"bader_charge_without_and_with_the_hole_e": [-0.74, -0.02], "species'_gain_of_bader_electrons_with_the_hole": 0.14, "correction_for_the_hole's_images_already_included_eV": 2.99}}, {"line": "Cl 2p3/2", "atom": "Cl4", "which_is": "Cl in TaCl5, bonded to Ta", "atoms_like_it_with_itself": 1, "bond_lengths_ang": {"Ta": [2.33]}, "height_over_the_clean_face's_outermost_heavy_atom_ang": 1.2, "binding_energy_eV": {"r²SCAN": 204.75, "HSE06": 204.8, "PBEsol": 204.75}, "shifts": [{"from": "free TaCl5's Cl bonded to Ta (the mean of 5 such atoms, at 205.97 eV in r²SCAN, which lie from 205.54 to 206.26)", "eV": {"r²SCAN": -1.21, "HSE06": -1.2, "PBEsol": -1.22}, "initial-state_part_in_r²SCAN_eV": -0.49, "final-state_part_in_r²SCAN_eV": -0.72}], "in_r²SCAN": {"bader_charge_without_and_with_the_hole_e": [-0.54, 0.1], "species'_gain_of_bader_electrons_with_the_hole": 0.18, "correction_for_the_hole's_images_already_included_eV": 3.14}}, {"line": "Cl 2p3/2", "atom": "Cl5", "which_is": "Cl in TaCl5, bonded to Ta", "atoms_like_it_with_itself": 2, "bond_lengths_ang": {"Ta": [2.26]}, "height_over_the_clean_face's_outermost_heavy_atom_ang": 2.3, "binding_energy_eV": {"r²SCAN": 205.62, "HSE06": 205.66, "PBEsol": 205.57}, "shifts": [{"from": "free TaCl5's Cl bonded to Ta (the mean of 5 such atoms, at 205.97 eV in r²SCAN, which lie from 205.54 to 206.26)", "eV": {"r²SCAN": -0.35, "HSE06": -0.34, "PBEsol": -0.4}, "initial-state_part_in_r²SCAN_eV": 0.37, "final-state_part_in_r²SCAN_eV": -0.72}], "in_r²SCAN": {"bader_charge_without_and_with_the_hole_e": [-0.45, 0.14], "species'_gain_of_bader_electrons_with_the_hole": 0.15, "range_of_the_like_atoms'_initial-state_shifts_from_this_one_eV": [0.0, 0.15], "correction_for_the_hole's_images_already_included_eV": 3.21}}, {"line": "Al 2p3/2", "atom": "Al6", "which_is": "surface Al bonded to F and 3 O, and to Cl of the species", "atoms_like_it_with_itself": 1, "bond_lengths_ang": {"F": [1.77], "O": [1.79, 1.8, 1.87], "species Cl": [2.31]}, "height_over_the_clean_face's_outermost_heavy_atom_ang": -3.5, "binding_energy_eV": {"r²SCAN": 81.45, "HSE06": 81.45, "PBEsol": 81.11}, "shifts": [{"from": "the substrate's own line", "eV": {"r²SCAN": 0.27, "HSE06": 0.25, "PBEsol": 0.19}, "initial-state_part_in_r²SCAN_eV": 0.42, "final-state_part_in_r²SCAN_eV": -0.15}], "in_r²SCAN": {"bader_charge_without_and_with_the_hole_e": [2.5, 2.89], "correction_for_the_hole's_images_already_included_eV": 2.76}}, {"line": "O 1s", "atom": "O7", "which_is": "surface O bonded to Al, and to Ta of the species", "atoms_like_it_with_itself": 1, "bond_lengths_ang": {"Al": [1.75], "species Ta": [1.86]}, "height_over_the_clean_face's_outermost_heavy_atom_ang": 0.5, "binding_energy_eV": {"r²SCAN": 537.4, "HSE06": 537.39, "PBEsol": 537.4}, "shifts": [{"from": "the substrate's own line", "eV": {"r²SCAN": -0.32, "HSE06": -0.33, "PBEsol": -0.34}, "initial-state_part_in_r²SCAN_eV": 0.2, "final-state_part_in_r²SCAN_eV": -0.52}], "in_r²SCAN": {"bader_charge_without_and_with_the_hole_e": [-1.28, -0.78], "correction_for_the_hole's_images_already_included_eV": 3.09}}, {"line": "F 1s", "atom": "F8", "which_is": "surface F bonded to 2 Al", "atoms_like_it_with_itself": 1, "bond_lengths_ang": {"Al": [1.8, 1.91]}, "height_over_the_clean_face's_outermost_heavy_atom_ang": 0.1, "binding_energy_eV": {"r²SCAN": 692.9, "HSE06": 692.84, "PBEsol": 692.81}, "in_r²SCAN": {"bader_charge_without_and_with_the_hole_e": [-0.87, -0.03], "correction_for_the_hole's_images_already_included_eV": 2.97}}, {"line": "Al 2p3/2", "atom": "Al9", "which_is": "surface Al bonded to F and 2 O, and to Cl of the species", "atoms_like_it_with_itself": 1, "bond_lengths_ang": {"F": [1.64], "O": [1.74, 1.8], "species Cl": [2.19]}, "height_over_the_clean_face's_outermost_heavy_atom_ang": -1.0, "binding_energy_eV": {"r²SCAN": 80.9, "HSE06": 80.91, "PBEsol": 80.62}, "shifts": [{"from": "the substrate's own line", "eV": {"r²SCAN": -0.28, "HSE06": -0.29, "PBEsol": -0.3}, "initial-state_part_in_r²SCAN_eV": -0.52, "final-state_part_in_r²SCAN_eV": 0.24}], "in_r²SCAN": {"bader_charge_without_and_with_the_hole_e": [2.47, 2.9], "correction_for_the_hole's_images_already_included_eV": 2.91}}], "agreement_of_the_functionals": {"shifts_whose_sign_they_agree_on": 7, "shifts_whose_sign_they_disagree_on": 0, "other_shifts_within_0.1_eV_of_zero_in_one_or_more": 1, "their_mean_span": "0.05 eV, or 11% of the shifts' mean size"}, "clean_face's_top_atoms'_binding_energies_in_r²SCAN_eV": ["F bonded to 2 Al, 0.0 Å deep: 692.31", "F bonded to 2 Al, 1.3 Å deep: 693.33", "Al bonded to 2 F and 2 O, 1.0 Å deep: 81.18", "Al bonded to 2 F and 2 O, 2.4 Å deep: 81.94", "O bonded to 3 Al, 2.1 Å deep: 537.58", "O bonded to 3 Al, 2.3 Å deep: 538.76", "F bonded to Al, 0.5 Å deep: 690.53", "F bonded to Al, 1.5 Å deep: 691.86", "Al bonded to 2 F and 3 O, 1.5 Å deep: 81.08", "Al bonded to F and 4 O, 2.0 Å deep: 82.10", "Al bonded to 4 O and 2 F, 2.7 Å deep: 81.97", "Al bonded to 4 O, 2.9 Å deep: 80.53", "Al bonded to 4 O, 2.7 Å deep: 81.53"], "structure": {"about": "In Å, with z along the outward normal. The atoms with lines are numbered, and the rest of the species and the slab's nearest atoms follow.", "cell_ang": [[10.363, 0.0, 0.0], [-0.074, 10.699, 0.0], [0.0, 0.0, 24.0]], "atoms": ["Ta1 0.00 0.00 0.00", "Cl2 1.28 0.47 -2.36", "Cl3 -1.17 -1.67 -1.64", "Cl4 1.51 -1.78 0.02", "Cl5 1.41 1.37 1.10", "Al6 1.08 0.26 -4.65", "O7 -1.09 1.34 -0.68", "F8 -2.40 4.12 -1.08", "Al9 -3.16 -0.91 -2.16", "Cl -1.33 -0.68 1.68", "F -4.01 -0.90 -0.76", "O -3.17 0.52 -3.15", "Al -1.02 2.98 -1.27", "F 0.79 2.00 -4.58", "O 1.35 -1.51 -4.75", "O 2.80 0.43 -5.16", "O -3.69 -1.89 -3.57", "O -0.20 0.18 -6.02", "Al -2.46 4.63 -2.92", "O -1.37 3.10 -2.99", "F -1.10 5.75 -2.49", "Al -4.27 -0.36 -4.46", "O -3.90 3.56 -3.27", "Al 3.06 -1.34 -5.67", "F 0.33 3.75 -0.73", "F 4.61 -0.01 -3.30", "Al 0.09 -2.54 -5.38", "Al 0.53 -0.48 -7.57", "O -1.20 -3.18 -4.39", "Al 4.05 1.32 -4.31", "Al -2.98 -3.30 -4.36", "O -3.55 -4.73 -3.47", "O 2.31 -1.13 -7.36", "Al -0.50 3.24 -4.60"]}, "run_times": ["the ground state of a slab in VASP, in PBEsol and then r²SCAN and then HSE06, with its answer to a field (109 atoms): 931 s on 16 vCPUs (AMD EPYC).", "a core hole of a slab in VASP, in PBEsol and then r²SCAN and then HSE06, 9 runs (109 atoms): 514 to 722 s each on 16 vCPUs (AMD EPYC, Intel Xeon)."]}